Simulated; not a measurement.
{"formula": "K5UO5", "space_group": "C2/m", "property": "band gap", "method": {"name": "HSE06, without phonons or spin–orbit coupling", "program": "dft", "known_error": "We have no test on such magnets, and in our tests on four magnetic dioxides of actinides HSE06 missed the measured gap by 0.3 eV on average."}, "notes": ["Whether the gap is direct is judged in the zone of the magnetic cell, which is twice as large as the crystal's primitive cell and folds its bands.", "Spin–orbit coupling, which is left out, splits a partly filled f shell, and may change this gap markedly.", "The remaining notes are on the crystal's structure and ground state.", "The ground state's moments on uranium are the spins alone, without the orbital moments that spin–orbit coupling brings. The real moments on uranium, and their order, may be quite different, or they may vanish.", "r²SCAN+U can choose the wrong magnetic order, or give one to a crystal that really has none."], "values": {"band_gap_eV": 2.35, "gap_type": "direct", "least_direct_gap_eV": 2.35, "band_gap_with_spin_orbit_eV": null, "sizes_of_the_largest_moments_within_atomic_spheres_μB": {"U": 0.88}}, "structure": {"cell": {"a": 12.303, "b": 4.982, "c": 7.286, "beta": 109.49}, "sites": [["K", "2a", 0, 0, 0], ["K", "4i", 0.3036, 0, 0.1867], ["K", "4i", 0.3245, 0, 0.6545], ["U", "2c", 0, 0, 0.5], ["O", "2d", 0, 0.5, 0.5], ["O", "4i", 0.1257, 0, 0.363], ["O", "4i", 0.1322, 0, 0.7785]], "relaxed_in": "r²SCAN+U (U = 1 eV on uranium)", "starting_structure": "a guess, made by putting other elements into a known structure and scaling its cell"}, "ground_state": {"method": "r²SCAN+U", "program": "dft", "energy_above_hull_meV_per_atom": 26, "band_gap_eV": 1.37, "band_gap_with_spin_orbit_eV": 1.24, "magnetic_order": "antiferromagnetic"}, "notes_on_the_results": {"notes": ["HSE06 with spin–orbit coupling isn't set up here for magnets. The change that the coupling makes in r²SCAN+U would leave a gap of 2.22 eV, but what it does to this partly filled shell there needn't hold in HSE06."]}, "run_times": {"this_property": ["HSE06 single point with band energies, 2 runs (22 atoms, 24 k-points, bands at 5 k-points, spin-polarised): 16 to 17 min each on 16 vCPUs (Intel Xeon).", "PBEsol+U single point, 2 runs (22 atoms, 8 k-points, spin-polarised): 20 to 26 s each on 4 vCPUs (Intel Xeon).", "PBEsol+U search for the lowest filling of the orbitals (22 atoms, 8 k-points, spin-polarised, light settings): 31 s on 4 vCPUs (Intel Xeon).", "Together these used 9.0 vCPU-hours."]}}